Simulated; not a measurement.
{"formula": "CuAuGa2Se4", "space_group": "I-4", "property": "relaxed structure and formation energy", "method": {"name": "r²SCAN", "program": "dft", "known_error": "On compounds other than oxides and halides in our tests, it missed measured formation enthalpies by 0.06 eV per atom and volumes by 1.6% on average. Its competing phases and elements may have used one too. Put on one zero, their energies agreed within 0.13 meV per atom in nine of ten, but about one magnetic run in fifty ended in another state."}, "notes": ["A learned potential took the relaxation's first steps, and DFT finished it. No distortion of lower symmetry was looked for, except any that an order of spins or orbitals brings, so the crystal may be unstable against one.", "The values with spin–orbit coupling rest on a further run, with no atom moved. All the others leave it out.", "The hull is built from a list of measured and predicted phases of these elements, in the same method. Most of those were relaxed by a learned potential and then loosely by DFT, which in a few left the potential's cell as it was.", "In our tests the cohesive energies of 22 transition metals missed by 0.4 eV per atom on average, and a compound carries its elements' errors in proportion.", "A label such as Ga1 counts that element's sites, in the structure's order.", "The formation energy is relative to fcc Cu, fcc Au, α-Ga and trigonal Se.", "Our list of phases has no other structure of this formula, so none was compared.", "Its two gaps alone don't show whether spin–orbit coupling has inverted the bands.", "r²SCAN puts Cu's and Ag's filled d levels too high, so such a compound's gap is typically 0.6 to 1.1 eV too narrow, and can close."], "caution": "Some of these results are doubtful; see the notes after them.", "structure": {"cell": {"a": 5.749, "c": 11.203}, "sites": [["Cu", "2a", 0, 0, 0], ["Au", "2c", 0, 0.5, 0.25], ["Ga", "2b", 0, 0, 0.5], ["Ga", "2d", 0, 0.5, 0.75], ["Se", "8g", 0.2363, 0.2606, 0.8811]], "relaxed_in": "r²SCAN", "before_relaxation": {"source": "a calculated one from the Open Quantum Materials Database", "space_group": "I-4", "cell": {"a": 5.802, "c": 11.399}, "sites": [["Cu", "2a", 0, 0, 0], ["Au", "2c", 0, 0.5, 0.25], ["Ga", "2b", 0, 0, 0.5], ["Ga", "2d", 0, 0.5, 0.75], ["Se", "8g", 0.2365, 0.2579, 0.8809]]}}, "values": {"formation_energy_eV_per_atom": -0.474, "energy_above_hull_meV_per_atom": 50, "cohesive_energy_eV_per_atom": 3.36, "band_gap_eV": 0.16, "gap_is_direct": true, "least_direct_gap_eV": 0.16, "density_g_per_cm3": 6.42, "volume_Å3_per_atom": 23.14, "magnetic_order": "none", "formation_energy_with_spin_orbit_eV_per_atom": -0.468, "band_gap_with_spin_orbit_eV": 0.13, "least_direct_gap_with_spin_orbit_eV": 0.13, "dimensions_of_bonding": 3, "is_polar": false, "nearest_neighbours_Å": {"Cu–Se": 2.42, "Ga–Se": 2.43, "Au–Se": 2.59}, "neighbours": {"Cu": "4 Se at 2.42 Å [CuSe₄ tetrahedron]", "Au": "4 Se at 2.59 Å [AuSe₄ tetrahedron]", "Ga1": "4 Se at 2.44 Å [GaSe₄ tetrahedron, angles 107 to 114°]", "Ga2": "4 Se at 2.43 Å [GaSe₄ tetrahedron]", "Se": "1 Cu at 2.42 Å, 2 Ga at 2.43 and 2.44 Å and 1 Au at 2.59 Å"}, "lowest_mixture_of_other_formulas": [{"formula": "CuGaSe2", "space_group": "I-42d", "share_of_atoms": 0.5, "formation_energy_eV_per_atom": -0.575, "structure_is_from": "the Materials Project"}, {"formula": "Ga2Se3", "space_group": "Cc", "share_of_atoms": 0.312, "formation_energy_eV_per_atom": -0.704, "structure_is_from": "the Materials Project"}, {"formula": "AuSe", "space_group": "C2/m", "share_of_atoms": 0.125, "formation_energy_eV_per_atom": -0.132, "structure_is_from": "the Materials Project"}, {"formula": "Au", "share_of_atoms": 0.062}], "energy_above_that_mixture_meV_per_atom": 50}, "notes_on_the_results": {"notes": ["With a gap as narrow as this crystal's, r²SCAN can put the wrong valley lowest, as it does in Ge.", "Through its 4 Se, Cu shares corners with 4 Au and 8 Ga. Through its 4 Se, Au shares corners with 4 Cu and 8 Ga. Through its 4 Se, each Ga shares corners with 4 Cu, 4 Au and 4 Ga (Ga–Se–Ga 111°).", "No moments survive from a start with parallel spins.", "The band gap is direct, at Γ."]}, "run_times": {"relaxation_and_ground_state": ["The learned potential PET-MAD, first guess at the structure, which DFT may not use (8 atoms): 10 s on 4 vCPUs (AMD EPYC).", "r²SCAN single point, 6 runs (8 atoms): from 8 s (75 k-points, light settings) to 20 s (256 k-points) on 4 vCPUs (AMD EPYC), summing to 83 s.", "r²SCAN relaxation (8 atoms, 5×5×5 k-mesh, 4 steps): 19 s on 4 vCPUs (AMD EPYC).", "r²SCAN single point with band energies, 3 runs (8 atoms, 128 k-points): from 13 s (bands at 3 k-points) to 33 s (bands at 97 k-points) on 4 vCPUs (AMD EPYC), summing to 60 s.", "r²SCAN+SOC single point with band energies (8 atoms, 75 k-points, bands at 7 k-points): 33 s on 4 vCPUs (AMD EPYC).", "r²SCAN+SOC single point with band energies (8 atoms, 75 k-points, with a search for the band edges over many further k-points): 35 s on 16 vCPUs (AMD EPYC).", "Together these used 23 vCPU-minutes."]}}